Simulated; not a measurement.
{"formula": "CsNa3Li12Ge4O16", "space_group": "I4/m", "property": "band gap", "method": {"name": "HSE06, without phonons or spin–orbit coupling, but for the values that name the coupling", "program": "dft"}, "notes": ["HSE06's band edges were sought on its k-mesh, at points where the ground state's bands lie at or near their edges, and where its own levels pointed to a narrower gap. So a place that symmetry doesn't fix is usually taken from those bands, and is only rough.", "Coordinates of k are in the reciprocal axes of the conventional cell."], "structure": {"cell": {"a": 11.141, "c": 6.472}, "sites": [["Cs", "2a", 0, 0, 0], ["Na", "2b", 0, 0, 0.5], ["Na", "4d", 0, 0.5, 0.25], ["Li", "8h", 0.0787, 0.284, 0], ["Li", "16i", 0.1013, 0.7662, 0.2547], ["Ge", "8h", 0.2184, 0.5812, 0], ["O", "8h", 0.096, 0.6798, 0], ["O", "8h", 0.1617, 0.4321, 0], ["O", "16i", 0.0894, 0.1938, 0.2748]], "relaxed_in": "r²SCAN", "starting_structure": "a calculated one from the Materials Project"}, "values": {"band_gap_eV": 5.78, "gap_type": "indirect", "valence_top_at": "near k = (0, 0, 0.33)", "conduction_bottom_at": "Γ", "least_direct_gap_eV": 5.84, "least_direct_gap_at": "Γ", "band_gap_with_spin_orbit_eV": 5.78}, "ground_state": {"method": "r²SCAN", "program": "dft", "energy_above_hull_meV_per_atom": 1, "band_gap_eV": 4.72, "magnetic_order": "none"}, "notes_on_the_results": {"notes": ["Spin–orbit coupling doesn't change the gap in r²SCAN on this structure, and so is taken not to change HSE06's."], "on_the_method": {"known_error": "In our tests on crystals other than halides to which it gave 4 to 6 eV, HSE06 missed 14 measured band gaps by 0.4 eV on average, nearly always too narrow, and 28 edges of absorption by as much, either way."}}, "run_times": {"this_property": ["HSE06 single point with band energies (36 atoms, 3×3×3 k-mesh, bands at 5 k-points): 56 s on 16 vCPUs (AMD EPYC).", "r²SCAN+SOC single point with band energies (36 atoms, 24 k-points, with a search for the band edges over many further k-points): 30 s on 16 vCPUs (AMD EPYC).", "Together these used 23 vCPU-minutes.", "Of these, the runs added for a study of the band edges with spin–orbit coupling (methods run: r²SCAN+SOC) used 8.0 vCPU-minutes.", "A calculation may also rest on runs that weren't added for it."]}}